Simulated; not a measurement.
{"formula": "Ti5TaO12", "space_group": "C2/m", "property": "surface energy and work function", "of": {"face": "(1 1 0)", "termination": "O, with O at 0.36 Å and 2 Ti at 0.48 Å beneath it as cut"}, "method": {"name": "r²SCAN on a slab", "program": "dft", "known_error": "In our r²SCAN tests on four faces of Fe and Ni, work functions were 0.25 to 1.0 eV too low, and Fe's mean surface energy matched measurement; other magnets' are untested."}, "notes": ["The slab was started in the crystal's magnetic order, and no other was tried at the face.", "The surface stress is rough: in our test on one face of a metal, it went from 0.8 to 1.9 N/m with the mesh and the thickness.", "The cut breaks 16.0 Ti–O (1.91 to 1.99 Å) bonds per nm², for the two new faces together.", "The slab's atoms weren't shaken in DFT, so any distortion that orders the orbitals at the face may have been missed. In our tests with a U on six faces whose ions have a choice of orbitals, shaking lowered two surface energies, by 12 and 23%.", "The slab is bare and stoichiometric. A learned potential (PET-OMat) chose its cut and starting positions, from which r²SCAN relaxed it. A reconstruction may have been missed, and no other thickness was tried.", "The values leave out spin–orbit coupling.", "The remaining notes are on the crystal's structure and ground state.", "Without a U, r²SCAN can turn an insulating oxide or halide with moments into a metal.", "r²SCAN can give a metal moments that are too large, or that the real one lacks, and can choose the wrong order."], "caution": "Some of these results are doubtful; see the notes after them.", "structure": {"cell": {"a": 8.843, "b": 6.575, "c": 7.187, "beta": 113.16}, "sites": [["Ti", "2a", 0, 0, 0], ["Ti", "4i", 0.3381, 0, 0.3262], ["Ti", "4i", 0.34, 0, 0.8384], ["Ta", "2c", 0, 0, 0.5], ["O", "4g", 0, 0.3031, 0], ["O", "4i", 0.1023, 0, 0.2972], ["O", "4i", 0.2315, 0, 0.0356], ["O", "4i", 0.4338, 0, 0.6291], ["O", "8j", 0.1666, 0.1972, 0.6673]], "relaxed_in": "r²SCAN", "starting_structure": "a guess, made by putting other elements into another crystal's structure, and relaxing or resizing it with learned potentials", "slab": {"atoms": 72, "thickness_A": 10.2, "surface_cell": {"a": 5.51, "b": 13.67, "gamma": 94.1}}}, "values": {"surface_energy_J_per_m2": 1.29, "work_function_eV": 4.07, "tensile_surface_stress_averaged_over_directions_N_per_m": -1.0, "outer_atoms_move_out_from_slab_middle_A": {"O": 0.22}}, "ground_state": {"method": "r²SCAN", "program": "dft", "energy_above_hull_meV_per_atom": 6, "magnetic_order": "ferromagnetic", "kind_of_order_is_decided_in_this_method": false}, "notes_on_the_results": {"notes": ["Relaxing doubles the face's cell.", "In r²SCAN+U (U = 1.4 eV on Ti) the crystal has a gap of 0.09 eV. Here it's relaxed and cut without the U, which our slabs keep only for closed shells, or for magnets with a clear gap. The slab's d or f electrons may still have settled in other orbitals than the crystal's, which isn't checked directly.", "The remaining notes are on the crystal's structure and ground state.", "The magnetic order is undecided, since the lowest states are too close to rank with confidence.", "The ground state's Fermi level lies about 0.3 eV above a gap of about 2.3 eV, with 1 electron between them for every 18 atoms."]}, "run_times": {"this_property": ["The learned potential PET-OMat, first guess at the structure, which DFT may not use (18 atoms): 8 s on 4 vCPUs (AMD EPYC).", "The learned potential PET-OMat, screening and relaxations of candidate slabs, 4 runs: from 46 s (at most 96 atoms, 1 face) to 4.5 min (at most 96 atoms, 14 faces) on 16 vCPUs, summing to 12 min.", "r²SCAN relaxation in a fixed cell, 3 runs (spin-polarised, cell with vacuum, 7 steps): from 2.9 min (72 atoms, 21 k-points) to 4.6 min (72 atoms, 30 k-points) on 16 vCPUs (AMD EPYC), summing to 12 min.", "r²SCAN single point, 6 runs (spin-polarised): from 93 s (18 atoms, 1,120 k-points) to 6.0 min (54 atoms, 80 k-points, cell with vacuum) on 16 vCPUs (AMD EPYC), summing to 19 min.", "Together these used 11 vCPU-hours.", "These runs were for 3 cuts of its faces together."]}}